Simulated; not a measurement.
{"formula": "K3Au3Sb2", "space_group": "R-3m", "property": "point defect", "of": {"defect": "Au on K's site", "site": ["K", "6c", 0, 0, 0.4204]}, "method": {"name": "HSE06 supercell at one k-point, with the atoms held where r²SCAN+rVV10 left them after a search in PBEsol, and corrected for its size", "program": "VASP 6.6.1, with our DFT code for the band gap and the permittivities, and pydefect 0.10.1 for the correction"}, "notes": ["Charges from +2 to −2 were calculated, in a supercell of 48 atoms whose images lie 11.8 Å apart. There, at one mean-value k-point, away from Γ, VASP relaxed 18 defect structures with PBEsol, and then, with r²SCAN+rVV10, the best at each charge that the defect held. A relaxation stops, often at its first step in the second functional, once it is predicted to gain under 4 meV more in the first or 8 meV in the second, and that gain is counted. One that runs out of steps may have up to 50 meV left. The size correction (after Kumagai and Oba) uses a static permittivity of 14.5 to 17.2 by axis. Of two sites it is on the one that is lowest at a charge of 0, by 0.38 eV in PBEsol. Its other charges were started only there, and on another site its levels may differ.", "Each charge's spin was chosen at a k-point that splits degenerate levels, and in PBEsol unless another came close there, so a higher one may be the true one. An electron that might trap itself beside it wasn't sought. Only the nearest neighbours are listed, so longer bonds may be left out.", "The remaining notes are on the crystal's structure and ground state.", "Without spin–orbit coupling, a narrow gap in r²SCAN+rVV10 of a compound of Sb, Te, Hg or Tl can be too wide as well as too narrow.", "With spin–orbit coupling a gap in r²SCAN+rVV10 is usually too narrow, so it needn't be nearer the real one than the gap without."], "caution": "Some of these results are doubtful; see the notes after them.", "values": {"host_band_gap_eV": 1.39, "stable_charges": null, "transition_levels": [{"charges": "+2/0", "above_valence_band_eV": null, "below_conduction_band_eV": null}]}, "structure": {"cell": {"a": 6.154, "c": 21.542}, "sites": [["K", "3a", 0, 0, 0], ["K", "6c", 0, 0, 0.4204], ["Au", "9d", 0.5, 0, 0.5], ["Sb", "6c", 0, 0, 0.2599]], "relaxed_in": "r²SCAN+rVV10", "starting_structure": "a measured one from the Crystallography Open Database"}, "ground_state": {"method": "r²SCAN+rVV10", "program": "our DFT code", "energy_above_hull_meV_per_atom": 0, "magnetic_order": "none"}, "notes_on_the_results": {"notes": ["From another starting structure this defect rearranged the whole cell, so a lower form exists, its energies are upper limits, and its levels may be wrong.", "VASP then ran HSE06 on four of the defect's structures and on the perfect cell, with the atoms held. Those are the states that were stable in r²SCAN or might become so, with any other spin that lay lowest in PBEsol but that neither of the two could hold, and the hybrid hasn't tested any other charge. The valence-band top is the perfect cell's highest level, moved by r²SCAN's step from its k-point to the true top, and the gap of 1.4 eV is HSE06's by our DFT code. These values leave out spin–orbit coupling, which narrows the ground state's gap by 0.31 eV.", "A carrier is widely spread in the hybrid. In so small a cell its exchange with itself and the size correction then make its level too deep, so that isn't settled.", "As the Fermi level rises through the gap, the defect's charge seems to go from +2 to 0. (+2/0) isn't settled, and came out 0.06 eV above the valence-band top and 1.34 eV below the conduction-band bottom. It takes more than one electron at once, and there the charge +1 lies at most 0.06 eV higher (which is what a free hole adds to the charge of 0), so the size of any negative U isn't known. No negative state was found to be stable in the gap (though the crossing (0/−1) lies only 0.23 eV inside the conduction band).", "Counting from the valence-band top, the study from r²SCAN+rVV10's energies, in the same gap, has no level in the gap.", "At a charge of 0, it has 3 Sb at 2.76 to 3.10 Å, 2 Au at 3.10 to 3.20 Å and 2 K at 3.17 to 4.15 Å, where K had 4 K at 3.43 to 4.02 Å, 4 Sb at 3.46 to 3.57 Å and 6 Au at 3.52 Å (of which 2 K are now 3.65 to 4.26 Å away, 4 Au are now 3.96 to 4.74 Å away and 1 Sb is now 4.69 Å away), and lies 1.2 Å off the site. At a charge of +2, it has 3 Sb at 2.76 to 2.82 Å, 2 Au at 2.94 to 3.29 Å and 2 K at 3.16 to 3.97 Å, where K had 4 K at 3.43 to 4.02 Å, 4 Sb at 3.46 to 3.57 Å and 6 Au at 3.52 Å (of which 2 K are now 3.89 to 4.60 Å away, 4 Au are now 3.89 to 4.90 Å away and 1 Sb is now 4.64 Å away), and lies 1.3 Å off the site, and one Au atom has moved 0.9 Å towards the defect's site.", "At a charge of +2 a carrier has a wide orbital, which in so small a cell gains up to 0.09 eV too much by exchange with itself, so it may be bound that much less.", "At a charge of +2 at least one starting structure didn't settle, or rearranged the whole cell, and is left out. Where Au has a partly filled d or f shell, its levels are less sure, since its structures and spins come from semilocal functionals, and a hybrid too can misplace such a shell. That near the valence-band top, and at so high a charge, (+2/0) may not lie in the gap at all, given the error of the correction for the cell's size."], "on_the_method": {"known_error": "This sort of defect wasn't checked systematically, but donors' levels deeper than 0.1 eV were 0.3 eV from measured ones on average, and anion vacancies' 0.5 eV."}}, "run_times": {"this_property": ["Our DFT code, r²SCAN single point, 2 runs (8 atoms): 7 s (50 k-points) and 10 s (196 k-points) on 4 vCPUs (AMD EPYC).", "Our DFT code, r²SCAN single point with band energies, 2 runs (8 atoms, 50 k-points): 9 s (bands at 26 k-points) and 13 s (bands at 48 k-points) on 4 vCPUs (AMD EPYC).", "Our DFT code, HSE06 single point with band energies (8 atoms, 108 k-points, bands at 2 k-points): 86 s on 16 vCPUs (Intel Xeon).", "Our DFT code, r²SCAN single point with band energies (8 atoms, 108 k-points, bands at 4 k-points): 8 s on 4 vCPUs (Intel Xeon).", "Our DFT code, r²SCAN DFPT Γ-point phonons, permittivity and Born charges with their ground state (8 atoms, 108 k-points, 7×7×7 k-mesh for the density and further k-points of its own for the field's response): 2.6 min on 16 vCPUs (Intel Xeon).", "pydefect, finite-size charge corrections, 20 runs: 1 to 3 s each on 4 vCPUs, summing to 40 s.", "Its runs, timed or not, include those on the perfect crystal, and the semilocal search for the defect's structures."]}}